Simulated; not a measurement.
{"material": "amorphous SiO₂/largely crystalline HfO₂ with an oxide layer of 50% Lu and 50% Mg", "family": "dipole layers between amorphous silica and largely crystalline hafnia", "design": {"dopant": "Mg", "codopant": "Lu", "share": 50}, "added_cations_1e14_per_cm2": {"Lu": 3.63, "Mg": 3.63}, "method": "Learned potentials made this structure. NEP89 quenched the two films, and PET-MAD relaxed them, and then, with every mass set to 25 u, melted the middle of the stack at 5000 K, held it at 3200 K for 4.5 ps, cooled it to 1400 K in 9 ps and then to 100 K, and relaxed it. r²SCAN at 500 eV (PAW, Γ point, dipole correction) then relaxed it for up to 12 steps, towards 0.12 eV/Å. Atoms tagged 0 stayed where the potentials put them, and those tagged 2 moved as one body. The undoped stacks' and crystalline oxides' values were calculated beforehand in the DFT code, with the same PAW files. A threshold shift is the vacuum step of a blank, which is the same stack with a layer of HfO₂, less this stack's.", "check_against_measurements": "This method missed its check: for six elements, differences between mean shifts were 0.32 V off, where 0.25 was allowed and predicting no change gives 0.44. That supports a large change's direction, and not its size. The other quantities are unchecked. No measured shift was compared for Lu.", "limits": "There is no silicon channel, gate metal or fixed charge, and the layer was put at the interface by hand. The potentials have no explicit long-range electrostatics. PET-MAD's energies favour large dipoles more than r²SCAN's do, so it probably exaggerates differences between layers. The slab's free faces can set its gap. The melt's height is fixed by an assumed volume for each oxide, which the added thickness mostly repeats.", "note": "This is one small glass. Its step scatters from glass to glass by 0.6 to 1.2 V, depending on the layer, so only the mean of many is a prediction. A state's shares are as the DFT code divides it among the atoms, and another division would give other shares.", "zero_of_the_shifts": "The blank only adds HfO₂ to HfO₂, which should shift nothing, yet its vacuum step lies 0.26 ± 0.05 V from that of the stack with no layer, for an unknown cause. So the zero of these shifts is unsure by about that much, and those from the blank were mostly more negative than the measured ones.", "threshold_shift_of_all_cells_V": {"mean": -0.289, "standard_error": 0.077, "cells": 128, "mean_from_the_stack_with_no_layer": -0.025}, "r2SCAN": {"vacuum_step_hafnia_less_silica_eV": -1.373, "slab_gap_eV": 3.967, "highest_filled_state_shares": {"O": 0.94, "Si": 0.0, "Hf": 0.04, "Lu": 0.0, "Mg": 0.02}, "lowest_empty_state_shares": {"O": 0.44, "Si": 0.01, "Hf": 0.51, "Lu": 0.03, "Mg": 0.01}, "threshold_shift_V": -0.049, "largest_force_left_eV_per_angstrom": 0.103, "dopants": {"Lu": {"effective_coordination_number": 4.97, "oxygen_bond_angstrom": 2.169, "share_of_its_oxygens_on_Si": 0.53, "share_of_its_oxygens_on_Hf": 0.59}, "Mg": {"effective_coordination_number": 4.63, "oxygen_bond_angstrom": 2.053, "share_of_its_oxygens_on_Si": 0.44, "share_of_its_oxygens_on_Hf": 0.69}}, "Si_O_Si_bridges": 41, "oxygens_on_one_Si": 14, "O_O_bonds": 0}, "structure_from_the_learned_potentials": {"cell_angstrom": [10.5, 10.5, 29.0], "elements": "O O Si O O O O O O Si Si O Si Si Si O O O Si O O O Si O O O Si Si O O Si O O O Si O Si O O Si O O O O O Si O Si O Si Si O O Si Si Si O O O O O Si O O O O Si Si O O O O Hf Hf O Hf O O Hf O Hf O O Hf Hf O Hf O Hf O O O O O O Hf O O O O O Hf O Hf O O Hf Hf O O Hf O O O O O O O O O Hf O O O O Hf O O Hf Hf Hf O O Hf O Hf Hf O O O O O Hf O O O O O O O O Lu Lu O Lu Lu Mg Mg Mg O Mg O", "tags": "100001000111110101000100000111101001000111011101100111001001000100101010111212121111222121222211111122111121212122212122121122121111222222221122111111111111111111", "positions_angstrom": [[5.15, 4.175, 10.408], [2.27, 1.735, 8.627], [4.449, 5.534, 6.43], [8.019, 7.15, 5.437], [8.524, 3.012, 6.662], [0.147, 4.865, 10.827], [5.318, 6.712, 5.689], [0.569, 9.319, 8.877], [6.514, 10.289, 7.927], [2.798, 0.794, 9.82], [4.47, 6.946, 13.565], [5.99, 8.618, 10.099], [0.432, 1.313, 11.794], [0.957, 2.011, 14.646], [6.81, 8.898, 8.745], [10.127, 0.092, 12.486], [5.598, 1.404, 6.064], [8.34, 9.047, 9.358], [6.651, 0.181, 6.329], [6.735, 7.722, 7.635], [9.37, 0.597, 8.081], [0.883, 0.373, 14.806], [8.494, 4.187, 7.774], [1.124, 5.967, 8.553], [9.398, 8.479, 7.128], [2.342, 7.92, 7.406], [1.857, 1.486, 7.039], [9.502, 3.713, 10.479], [3.93, 1.757, 10.559], [4.858, 7.739, 12.205], [9.134, 5.68, 14.993], [7.057, 4.287, 8.474], [3.927, 3.213, 12.57], [2.818, 5.676, 6.336], [5.484, 4.293, 8.819], [0.854, 2.285, 13.043], [4.62, 2.615, 6.562], [8.17, 0.663, 5.892], [8.886, 5.684, 7.358], [5.932, 8.841, 11.712], [3.07, 6.056, 13.442], [7.312, 8.578, 12.593], [1.88, 10.378, 6.808], [5.536, 10.372, 11.992], [10.041, 2.204, 10.835], [1.488, 5.454, 10.069], [4.791, 5.529, 8.025], [3.803, 3.389, 10.937], [9.032, 9.559, 14.596], [1.972, 9.331, 8.041], [1.638, 6.504, 7.086], [8.198, 4.094, 11.297], [6.534, 2.568, 13.574], [7.831, 8.477, 14.124], [9.27, 1.555, 6.758], [6.573, 7.714, 6.015], [1.899, 6.713, 10.93], [0.367, 1.914, 6.48], [4.869, 4.063, 5.83], [8.49, 7.03, 14.339], [4.868, 2.918, 8.164], [9.285, 6.987, 6.476], [3.149, 9.836, 9.033], [0.117, 5.419, 14.322], [9.59, 3.572, 8.802], [6.321, 9.27, 5.542], [0.017, 9.822, 13.872], [9.541, 9.507, 8.384], [1.705, 0.646, 11.016], [3.066, 2.214, 6.242], [2.56, 4.178, 10.269], [0.346, 6.641, 6.084], [4.838, 4.025, 19.443], [8.368, 4.197, 19.531], [10.105, 8.711, 19.696], [3.108, 0.658, 22.026], [6.57, 0.369, 19.88], [8.357, 9.75, 21.547], [4.827, 9.494, 19.232], [6.606, 7.345, 23.56], [4.809, 9.508, 15.957], [8.34, 3.137, 17.768], [1.378, 2.977, 17.711], [6.754, 1.591, 18.1], [10.107, 5.906, 22.037], [3.103, 4.532, 23.511], [8.361, 3.241, 23.133], [4.232, 8.037, 14.73], [4.859, 8.493, 23.131], [9.49, 5.755, 16.582], [1.359, 7.022, 21.745], [4.856, 1.777, 21.74], [4.858, 7.024, 21.742], [3.105, 9.782, 23.494], [8.731, 0.411, 18.302], [10.04, 1.928, 17.797], [4.826, 2.366, 17.955], [6.409, 8.259, 19.669], [5.497, 5.673, 13.824], [1.438, 8.004, 17.794], [10.106, 7.344, 23.56], [3.108, 5.905, 22.037], [3.196, 0.361, 19.88], [1.31, 4.228, 19.505], [0.998, 0.536, 18.356], [9.949, 5.576, 19.839], [6.607, 5.908, 22.034], [5.056, 1.444, 13.06], [10.111, 2.092, 23.554], [1.246, 5.56, 18.064], [8.358, 8.496, 23.132], [3.584, 10.33, 17.416], [8.362, 4.5, 21.554], [1.362, 1.776, 21.735], [1.353, 9.748, 21.547], [6.638, 3.046, 19.673], [6.61, 9.788, 23.503], [4.537, 0.586, 14.697], [4.863, 9.749, 21.548], [10.112, 4.534, 23.511], [1.494, 9.29, 19.306], [3.108, 2.088, 23.56], [6.887, 5.604, 19.762], [3.061, 5.569, 19.866], [4.853, 4.498, 21.554], [4.857, 3.241, 23.135], [8.32, 8.116, 17.773], [6.608, 4.535, 23.505], [3.082, 6.658, 18.046], [8.177, 9.305, 19.452], [2.902, 1.553, 18.244], [3.026, 3.041, 19.678], [8.356, 7.025, 21.743], [10.109, 0.657, 22.027], [6.607, 2.094, 23.556], [1.358, 8.492, 23.131], [6.607, 0.659, 22.028], [3.11, 7.342, 23.563], [10.107, 9.786, 23.502], [8.359, 1.776, 21.74], [3.25, 8.235, 19.587], [4.884, 5.368, 18.014], [1.36, 3.241, 23.133], [1.358, 4.497, 21.552], [7.461, 1.281, 16.208], [10.124, 2.906, 19.603], [6.74, 8.868, 15.249], [8.13, 4.5, 14.57], [0.758, 8.465, 13.6], [2.958, 5.507, 16.154], [6.119, 10.111, 17.57], [1.047, 4.609, 16.192], [6.49, 6.889, 18.083], [10.199, 2.51, 15.632], [3.841, 4.415, 14.589], [1.143, 6.625, 12.847], [7.064, 4.412, 12.868], [7.933, 9.881, 16.511], [10.16, 7.009, 18.142], [4.707, 7.96, 17.51], [8.019, 2.644, 15.045], [2.216, 2.934, 15.098]]}, "structure_after_r2SCAN": {"cell_angstrom": [10.5, 10.5, 29.0], "elements": "O O Si O O O O O O Si Si O Si Si Si O O O Si O O O Si O O O Si Si O O Si O O O Si O Si O O Si O O O O O Si O Si O Si Si O O Si Si Si O O O O O Si O O O O Si Si O O O O Hf Hf O Hf O O Hf O Hf O O Hf Hf O Hf O Hf O O O O O O Hf O O O O O Hf O Hf O O Hf Hf O O Hf O O O O O O O O O Hf O O O O Hf O O Hf Hf Hf O O Hf O Hf Hf O O O O O Hf O O O O O O O O Lu Lu O Lu Lu Mg Mg Mg O Mg O", "tags": "100001000111110101000100000111101001000111011101100111001001000100101010111212121111222121222211111122111121212122212122121122121111222222221122111111111111111111", "positions_angstrom": [[5.169, 4.147, 10.411], [2.27, 1.735, 8.627], [4.449, 5.534, 6.43], [8.019, 7.15, 5.437], [8.524, 3.012, 6.662], [0.222, 4.799, 10.817], [5.318, 6.712, 5.689], [0.569, 9.319, 8.877], [6.514, 10.289, 7.927], [2.822, 0.776, 9.792], [4.478, 6.723, 13.406], [5.93, 8.536, 10.008], [0.418, 1.22, 11.695], [0.999, 1.809, 14.506], [6.81, 8.898, 8.745], [10.123, -0.037, 12.335], [5.598, 1.404, 6.064], [8.335, 9.055, 9.359], [6.651, 0.181, 6.329], [6.735, 7.722, 7.635], [9.37, 0.597, 8.081], [0.915, 0.173, 14.628], [8.494, 4.187, 7.774], [1.124, 5.967, 8.553], [9.398, 8.479, 7.128], [2.342, 7.92, 7.406], [1.857, 1.486, 7.039], [9.54, 3.67, 10.464], [3.991, 1.696, 10.518], [4.935, 7.485, 12.056], [9.127, 5.457, 14.797], [7.057, 4.287, 8.474], [3.88, 3.113, 12.505], [2.818, 5.676, 6.336], [5.484, 4.293, 8.819], [0.841, 2.173, 12.94], [4.62, 2.615, 6.562], [8.17, 0.663, 5.892], [8.886, 5.684, 7.358], [5.942, 8.665, 11.618], [3.124, 5.796, 13.247], [7.387, 8.393, 12.366], [1.88, 10.378, 6.808], [5.515, 10.168, 11.962], [10.039, 2.136, 10.752], [1.545, 5.396, 10.02], [4.791, 5.529, 8.025], [3.818, 3.336, 10.892], [9.051, 9.342, 14.398], [1.972, 9.331, 8.041], [1.638, 6.504, 7.086], [8.24, 4.062, 11.268], [6.459, 2.427, 13.423], [7.868, 8.254, 13.902], [9.27, 1.555, 6.758], [6.573, 7.714, 6.015], [1.995, 6.648, 10.857], [0.367, 1.914, 6.48], [4.869, 4.063, 5.83], [8.536, 6.81, 14.105], [4.868, 2.918, 8.164], [9.285, 6.987, 6.476], [3.149, 9.836, 9.033], [0.101, 5.162, 14.13], [9.59, 3.572, 8.802], [6.321, 9.27, 5.542], [0.032, 9.643, 13.689], [9.541, 9.507, 8.384], [1.737, 0.603, 10.976], [3.066, 2.214, 6.242], [2.597, 4.104, 10.173], [0.346, 6.641, 6.084], [4.864, 3.767, 19.125], [8.369, 3.937, 19.224], [10.12, 8.452, 19.37], [3.12, 0.349, 21.719], [6.581, 0.08, 19.588], [8.37, 9.441, 21.24], [4.836, 9.208, 18.958], [6.619, 7.036, 23.253], [4.8, 9.298, 15.707], [8.341, 2.865, 17.473], [1.381, 2.733, 17.472], [6.751, 1.326, 17.817], [10.12, 5.597, 21.73], [3.116, 4.223, 23.204], [8.373, 2.932, 22.826], [4.153, 7.858, 14.502], [4.871, 8.184, 22.824], [9.477, 5.522, 16.384], [1.371, 6.713, 21.438], [4.868, 1.467, 21.433], [4.87, 6.715, 21.435], [3.118, 9.473, 23.187], [8.729, 0.152, 18.023], [10.048, 1.663, 17.556], [4.834, 2.126, 17.642], [6.423, 7.968, 19.361], [5.54, 5.505, 13.759], [1.462, 7.762, 17.482], [10.118, 7.035, 23.253], [3.12, 5.596, 21.73], [3.208, 0.085, 19.585], [1.334, 3.948, 19.224], [1.013, 0.287, 18.078], [9.948, 5.3, 19.566], [6.619, 5.599, 21.727], [4.995, 1.291, 12.904], [10.124, 1.782, 23.247], [1.241, 5.334, 17.841], [8.37, 8.187, 22.825], [3.573, 10.058, 17.165], [8.375, 4.191, 21.247], [1.374, 1.467, 21.428], [1.365, 9.438, 21.24], [6.654, 2.761, 19.387], [6.622, 9.479, 23.196], [4.494, 0.442, 14.537], [4.875, 9.44, 21.241], [10.125, 4.225, 23.204], [1.516, 9.033, 18.995], [3.12, 1.779, 23.253], [6.851, 5.31, 19.447], [3.118, 5.273, 19.556], [4.865, 4.189, 21.248], [4.869, 2.932, 22.828], [8.318, 7.872, 17.464], [6.62, 4.226, 23.198], [3.088, 6.417, 17.768], [8.173, 9.03, 19.153], [2.914, 1.303, 17.963], [3.058, 2.762, 19.405], [8.368, 6.716, 21.436], [10.122, 0.348, 21.72], [6.62, 1.785, 23.249], [1.37, 8.182, 22.825], [6.62, 0.35, 21.722], [3.122, 7.033, 23.256], [10.119, 9.477, 23.195], [8.371, 1.466, 21.434], [3.252, 7.953, 19.308], [4.898, 5.068, 17.638], [1.373, 2.931, 22.826], [1.37, 4.187, 21.245], [7.431, 1.015, 15.92], [10.114, 2.64, 19.335], [6.731, 8.613, 14.984], [8.094, 4.295, 14.428], [0.789, 8.298, 13.423], [2.887, 5.354, 15.901], [6.126, 9.848, 17.301], [1.021, 4.386, 15.984], [6.502, 6.62, 17.741], [10.213, 2.305, 15.435], [3.916, 4.196, 14.512], [1.164, 6.422, 12.736], [7.013, 4.289, 12.761], [7.936, 9.629, 16.244], [10.167, 6.785, 17.89], [4.72, 7.703, 17.226], [8.013, 2.426, 14.833], [2.279, 2.683, 14.982]]}, "run_times": ["melt and quench of 2 cells with the learned potential PET-MAD, 64 runs (162 atoms): 2,270 to 4,951 s each on 4 vCPUs (AMD EPYC, Intel Xeon).", "r²SCAN relaxation, 128 runs (162 atoms): 87 to 965 s each on 16 vCPUs (AMD EPYC, Intel Xeon).", "HSE06 single point, 4 runs (162 atoms): 624 to 1,263 s each on 16 vCPUs (AMD EPYC, Intel Xeon)."]}